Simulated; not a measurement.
{"formula": "Cs2TlPb2F7", "space_group": "C2/m", "property": "orbital make-up of the electronic states", "method": {"name": "r²SCAN, with Löwdin's projections of the states", "program": "our DFT code", "known_error": "In our tests on 61 crystals, our DFT code and VASP agreed within 0.05 eV on a centre and 1 point on a share nine times in ten, but another choice of orbitals often changes a share by 10 to 60% of itself, and typically moves a centre by 0.1 eV, or by 0.3 for an early metal's d and 0.7 for a metal's p."}, "notes": ["Our DFT code projects the states on free atoms' orbitals, made orthogonal by Löwdin's method, and our own script averages over energy, so counts and shares are approximate.", "A shell's centre is the mean energy of the middle 80% of its filled states, over all its element's atoms, and its marks are the means around their 10% and 90% points. Its count includes its share of the bonds, so a formally empty shell has one too.", "What a shell has below the lowest energy that is counted, as in the 2s bands of N, O and F, is left out, so its count can be short.", "Energies are from the valence-band top, and states are counted down to −12 eV, or −17 for Cs 5p, Tl 6s and Pb 6s. A shell may have gaps between its marks, so its centre is a mean and needn't be a level. Weight in a distant band can pull a mark far out, and the centre too.", "The shares of the highest filled and the lowest empty state are means over any states that are degenerate with them. Those within 0.3 eV can differ, since a flatter band nearby can outweigh that state.", "The rest of the states lies in shells that aren't named, such as most elements' outer s, or in no orbital, as between the atoms. Most metals' empty p shells aren't projected on, so their neighbours' counts and shares take in part of that weight.", "The empty d shell of Cs isn't projected on, so the other atoms' shares take in part of that weight.", "These states are calculated without spin–orbit coupling, which would split Cs 5p, Pb 6p and Tl 6p.", "The remaining notes are on the crystal's structure and ground state.", "Without spin–orbit coupling, the gap in r²SCAN of a halide of Tl or Pb is typically about 10% too narrow.", "With spin–orbit coupling a gap in r²SCAN is usually too narrow, so it needn't be nearer the real one than the gap without."], "structure": {"cell": {"a": 6.369, "b": 7.051, "c": 12.578, "beta": 103.27}, "sites": [["Cs", "4i", 0.1875, 0, 0.3722], ["Tl", "2a", 0, 0, 0], ["Pb", "4i", 0.4085, 0, 0.8073], ["F", "2b", 0, 0.5, 0], ["F", "4i", 0.2757, 0, 0.6064], ["F", "8j", 0.129, 0.2021, 0.8214]], "relaxed_in": "r²SCAN", "starting_structure": "a calculated one from the Alexandria database"}, "values": {"filled_shells": {"Cs 5p": {"electrons_per_atom": 5.9, "centre_eV": -7.38, "lower_mark_eV": -7.6, "upper_mark_eV": -6.8}, "Tl 6s": {"electrons_per_atom": 1.9, "centre_eV": -3.74, "lower_mark_eV": -5.0, "upper_mark_eV": -2.0}, "Tl 6p": {"electrons_per_atom": 0.4, "centre_eV": -3.78, "lower_mark_eV": -6.2, "upper_mark_eV": -2.4}, "Pb 6s": {"electrons_per_atom": 1.8, "centre_eV": -5.15, "lower_mark_eV": -7.8, "upper_mark_eV": -0.6}, "Pb 6p": {"electrons_per_atom": 0.8, "centre_eV": -4.02, "lower_mark_eV": -6.0, "upper_mark_eV": -1.9}, "F 2p": {"electrons_per_atom": 5.7, "centre_eV": -3.14, "lower_mark_eV": -4.8, "upper_mark_eV": -2.1}}, "shares_within_0.3_eV_of_the_valence_band_top_percent": {"F 2p": 55, "Pb 6s": 35, "Pb 6p": 7, "the rest": 2}, "shares_within_0.3_eV_of_the_conduction_band_bottom_percent": {"Tl 6p": 60, "Pb 6p": 20, "F 2p": 8, "Pb 6s": 3, "the rest": 8}, "shares_of_the_highest_filled_state_percent": {"F 2p": 54, "Pb 6s": 36, "Pb 6p": 8, "the rest": 2}, "shares_of_the_lowest_empty_state_percent": {"Tl 6p": 59, "Pb 6p": 20, "F 2p": 7, "Pb 6s": 3, "the rest": 10}}, "ground_state": {"method": "r²SCAN", "program": "our DFT code", "energy_above_hull_meV_per_atom": 60, "magnetic_order": "none"}, "notes_on_the_results": {"notes": ["The highest energy at which Cs 5p holds most of the states is −7.08 eV, with no empty range between that and the next filled states."]}, "run_times": {"this_property": ["Our DFT code, r²SCAN single point with density of states (12 atoms, 108 k-points, 720-point k-mesh for the density of states): 27 s on 16 vCPUs (Intel Xeon)."]}}